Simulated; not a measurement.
{"formula": "Nb4SiC2As", "space_group": "P-6m2", "property": "electric field gradients and quadrupole couplings", "method": {"name": "r²SCAN", "program": "dft", "known_error": "In our tests on 74 crystals, 83 quadrupole couplings of various elements lay typically 10% from the measured ones, and within 25% four times in five, though small ones can be far off."}, "notes": ["The gradients are for atoms at rest. Vzz is the tensor's principal value of largest size. A coupling is the size of eQVzz/h, for the isotope's tabulated quadrupole moment Q (Stone, IAEA, INDC(NDS)-0833, 2021). A site's number counts its element's sites in the structure's order.", "At Nb1, Nb2, Si and C, a coarser mesh of k-points may change the gradient by up to a quarter, or by 0.04 × 10²¹ V/m² where it is small."], "structure": {"cell": {"a": 3.298, "c": 12.025}, "sites": [["Nb", "2g", 0, 0, 0.3453], ["Nb", "2h", "1/3", "2/3", 0.1533], ["Si", "1a", 0, 0, 0], ["C", "2i", "2/3", "1/3", 0.2496], ["As", "1d", "1/3", "2/3", 0.5]], "relaxed_in": "r²SCAN", "starting_structure": "a calculated one from the Open Quantum Materials Database"}, "values": {"sites": {"Nb1": {"Vzz_1e21_V_per_m2": 1.08, "asymmetry": 0.0, "isotope": "93Nb", "quadrupole_coupling_size_MHz": 8.36, "highest_NQR_line_MHz": 1.39}, "Nb2": {"Vzz_1e21_V_per_m2": -0.19, "asymmetry": 0.0, "isotope": "93Nb", "quadrupole_coupling_size_MHz": 1.46, "highest_NQR_line_MHz": 0.243}, "Si": {"Vzz_1e21_V_per_m2": -4.26, "asymmetry": 0.0}, "C": {"Vzz_1e21_V_per_m2": 0.15, "asymmetry": 0.0}, "As": {"Vzz_1e21_V_per_m2": -4.27, "asymmetry": 0.0, "Vzz_axis": "along c", "isotope": "75As", "quadrupole_coupling_size_MHz": 32.1, "highest_NQR_line_MHz": 16.0}}}, "ground_state": {"method": "r²SCAN", "program": "dft", "energy_above_hull_meV_per_atom": 40, "magnetic_order": "none"}, "notes_on_the_results": {"notes": ["By Löwdin's projections, As's p orbital along the axis of Vzz holds 1.27 electrons, and the two across it 1.19 each on average. These counts move charge from anions to cations, so they compare only between sites with like neighbours, and to about 0.03 electron. In our tests an imbalance of under 0.2 electron followed the gradient poorly."]}, "run_times": {"this_property": ["r²SCAN single point with electric field gradients (8 atoms, 4,375 k-points): 13 s on 16 vCPUs (AMD EPYC).", "r²SCAN single point with electric field gradients (8 atoms, 2,166 k-points): 24 s on 4 vCPUs (AMD EPYC).", "r²SCAN single point (8 atoms, 900 k-points): 20 s on 4 vCPUs (AMD EPYC).", "Together these used 6.4 vCPU-minutes."]}}